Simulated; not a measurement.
{"formula": "CsTmS2", "space_group": "R-3m", "property": "self-trapping of a carrier as a small polaron", "of": {"carrier": "electron"}, "method": {"name": "r²SCAN+rVV10 supercell at one k-point, searched from several distortions in PBEsol, with the carrier's self-interaction avoided by taking its energy from an orbital of the distorted, neutral cell and its forces from a run with a twentieth of it", "program": "VASP 6.6.1, with our DFT code for the permittivities", "known_error": "In 34 cases in oxides and halides, of which only three were free holes, it agreed with measurement on whether a carrier traps itself."}, "notes": ["A starting distortion around a single atom was calculated for Tm and Cs, and for no other element. The 4f shell of Tm is frozen, so the electron can't go into it here. If it does in the real crystal, it is trapped more deeply.", "The remaining notes are on the crystal's structure and ground state.", "Tm is calculated as trivalent, with its 4f electrons held in the core, so their moment and levels are left out. Its PAW file is pslibrary's, regenerated with an added f projector that was set by agreement with VASP.", "Tm's empty 4f level may really lie below the conduction band, and narrow the gap.", "The gap in r²SCAN+rVV10 is usually too narrow, unless a real 4f level lies inside it."], "caution": "Some of these results are doubtful; see the notes after them.", "values": {"trapping_energy_eV": 0.0}, "structure": {"cell": {"a": 3.995, "c": 23.999}, "sites": [["Cs", "3a", 0, 0, 0], ["Tm", "3b", 0, 0, 0.5], ["S", "6c", 0, 0, 0.2269]], "relaxed_in": "r²SCAN+rVV10", "starting_structure": "a calculated one from the Materials Project"}, "ground_state": {"method": "r²SCAN+rVV10", "program": "our DFT code", "energy_above_hull_meV_per_atom": 0, "magnetic_order_without_4f_moments": "none"}, "notes_on_the_results": {"notes": ["The supercell has 48 atoms, and its images lie 11.5 Å apart. In that cell, at one mean-value k-point, away from Γ, VASP relaxed three starting distortions with PBEsol, in which none bound the electron, and then the likeliest of them with r²SCAN+rVV10. In r²SCAN+rVV10, at that k-point, the undistorted cell's lowest empty orbital is 74% on Tm and 21% on Cs, counting only what lies within spheres about the atoms, which would miss much of it if it is s-like.", "No self-trapped electron was found. From the likeliest starting structure it spread too far to count as localised in both functionals, even when the forces that it exerts on the atoms were artificially increased. So the trapping energy is given as 0. A large polaron, wider than the cell, isn't ruled out.", "Another form of this crystal is 2 meV per atom lower, so this one may be unstable to a distortion that this supercell can't hold."]}, "run_times": {"this_property": ["Our DFT code, r²SCAN single point, 2 runs (4 atoms): 5 s (100 k-points) and 6 s (392 k-points) on 4 vCPUs (AMD EPYC).", "Our DFT code, r²SCAN single point with band energies, 2 runs (4 atoms, 100 k-points): 6 s (bands at 13 k-points) and 7 s (bands at 60 k-points) on 4 vCPUs (AMD EPYC).", "Our DFT code, r²SCAN DFPT Γ-point phonons, permittivity and Born charges with their ground state (4 atoms, 100 k-points, 240-point k-mesh for the field's response in a reduced basis, 1,600-point k-mesh for the sum of the electric susceptibility): 3.3 min on 4 vCPUs (AMD EPYC)."]}}